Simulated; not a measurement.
{"fragment": "CHC", "formula": "C2H", "face": "D0₂₃-ZrAl₃(110)", "about": "Part of a network of reactions for the thermal atomic layer deposition of ZrAl3 on itself. The slab was cut from the crystal at rev-vdW-DF2's lattice (a = 4.007, c = 17.296 Å), and is 8.6 Å thick, with its lowest 57% of atoms held and Al outermost. In rev-vdW-DF2 it had the lowest surface energy of 26 endings of 5 low-index faces that aren't polar, each in its smallest cell, at chemical potentials midway between those of the film's equilibria with its two neighbouring solids. In rev-vdW-DF2's tests of this slab with Cl, CO and an adatom, a finer k-mesh than the energies' moved an energy of adsorption by up to 0.03 eV (1.9%), a wider cell (where the site was the same) by 0.01 eV (0.7%), and more held layers by 0.05 eV (3.6%), where the percentages are of those energies' mean size. The film is taken to be this form of the crystal, though it may grow in another, or be amorphous.", "method": "Plane-wave PAW DFT. rev-vdW-DF2 made the structures and vibrations, from starts that learned potentials proposed, and r²SCAN+rVV10, optB88-vdW and RPBE are single points on those structures. optB88-vdW is close kin to rev-vdW-DF2, so their agreement shows little, and RPBE has no dispersion, so it binds large fragments too weakly. A star marks what is adsorbed. Each fragment is alone in its cell on a clean face, where a film that grows is crowded and rough. Energies are electronic, with no zero-point energy unless they say so. The slab is Al66Zr18, with its lowest 48 atoms held, in a cell of 1.47 nm² by 25 Å, with a dipole correction. Its k-mesh is 2×2 shifted for structures and 3×3 shifted for energies, which are extrapolated from a Gaussian smearing of 0.2 eV. Each energy had a search for lower electronic states. rev-vdW-DF2's also tested for a magnet, and the other methods have spin only where it found one. Free molecules and solids were relaxed in rev-vdW-DF2 too, in cells and meshes of their own, and each method has one cutoff for them and the slab. Atoms count as bonded within 1.22 times the sum of their covalent radii plus 0.1 Å, and hollows of different stacking aren't told apart. Wavenumbers are with the slab held still, so by the reduced mass the stretch of a bond to one of its atoms is too low, by up to about half where that atom is much the lighter.", "search": "The learned potential PET-MAD relaxed 40 starts, which were made by docking it at random sites. It then tried 16 changes to the lowest. Another learned potential relaxed 96 more starts. DFT relaxed 5 of the proposed structures.", "known_errors": ["Against 9 binding energies of H, O and small molecules on Ru, Rh and Ir, derived from measurements, the mean absolute error was 0.33 eV (29% of the mean size) in rev-vdW-DF2, 0.49 (43%) in r²SCAN+rVV10, 0.33 (29%) in optB88-vdW and 0.29 (25%) in RPBE. In rev-vdW-DF2, all of them were too strong. RPBE's error is mostly that of NH₃ and two alkanes, which it binds too weakly or not at all. In rev-vdW-DF2, 7 differences between them of over 0.2 eV (0.61 on average) were 25% off, and 100% had the right sign. So rev-vdW-DF2 missed our pass mark (0.2 eV and 25%, with differences under 50% off and 85% right in sign). Trends between faces are barely tested. No measured case had a halogen, a precursor or a large ligand, or was on Mo or a compound.", "A random 75 early fragments were searched again, about three times as hard and from another seed. In rev-vdW-DF2 that found a state over 0.1 eV lower (3% of a mean formation energy) in 6 of them, by at most 0.8 eV. The larger ones among them had had about 50 to 65 starts on PET-MAD, where later ones have 112."], "formation_energy_eV": {"reaction": "2 CH4(g) → CHC* + 3.5 H2(g)", "rev-vdW-DF2": 3.06, "r²SCAN+rVV10": 3.44, "optB88-vdW": 3.01, "RPBE": 3.7, "range": "0.69 eV, 21% of their mean size (0.43 eV without RPBE)", "signs": "agree"}, "in_rev-vdW-DF2": {"bonded": "C to 3 Al and 1 Zr; C to 2 Al", "bonds_to_the_slab_Å": {"C1–Al(s)": [2.11, 2.12, 2.44], "C1–Zr(s)": [2.18], "C2–Al(s)": [2.01, 2.09]}, "own_bonds_Å": {"C1–C2": 1.46, "C2–H3": 1.1}, "bader_charge_e": -2.71, "bader_charges_e": {"C1": -1.61, "C2": -1.14, "H3": 0.04}, "work_function_eV": {"clean": 4.21, "with_it": 4.1}, "d_band_centre_of_the_bonded_atoms_when_clean_eV": 1.24, "largest_move_of_a_slab_atom_Å": 0.41, "wavenumbers_cm-1": "311 335 432 463 488 624 986 1055 2959", "poses_and_their_eV_above_it_on_the_structures_mesh": [["C to 3 Al and 1 Zr; C to 2 Al", 0.0], ["C to 3 Al and 1 Zr; C to 2 Al and 1 Zr", 0.04], ["C to 2 Al and 1 Zr (×2)", 0.07], ["C to 2 Al and 1 Zr; C to 1 Al and 1 Zr", 0.08], ["C to 2 Al and 1 Zr (×2)", 0.21]], "structure_Å": "C1 0.00 0.00 0.14; C2 1.19 0.07 0.97; H3 1.10 0.28 2.05; Zr(s) -1.24 -0.96 -1.38; Al(s) 0.63 1.23 -1.47; Al(s) 1.11 -1.79 0.22; Al(s) -1.87 1.54 -0.15; Al(s) 2.98 0.67 0.06"}, "run_times": ["a search for a fragment's poses with the learned potential PET-MAD (87 atoms): 249 s on 16 vCPUs (Intel Xeon).", "relaxations with a learned potential, and not DFT (87 atoms): 12 s on one shared H100.", "rev-vdW-DF2 relaxation of a slab, 6 runs (84 to 87 atoms): 34 to 202 s each on 16 vCPUs (AMD EPYC, Intel Xeon).", "rev-vdW-DF2 single point on a slab, with a search for lower electronic states, 4 runs (84 to 87 atoms): 63 to 295 s each on 16 vCPUs (AMD EPYC, Intel Xeon).", "r²SCAN+rVV10 single point on a slab, with a search for lower electronic states, 2 runs (84 to 87 atoms): 99 to 139 s each on 16 vCPUs (AMD EPYC).", "optB88-vdW single point on a slab, with a search for lower electronic states, 2 runs (84 to 87 atoms): 56 to 86 s each on 16 vCPUs (AMD EPYC).", "RPBE single point on a slab, with a search for lower electronic states, 2 runs (84 to 87 atoms): 31 to 62 s each on 16 vCPUs (AMD EPYC).", "rev-vdW-DF2 force constants of an adsorbate by finite differences in the DFT code (87 atoms): 300 s on 16 vCPUs (Intel Xeon)."]}